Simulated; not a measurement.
{"material": "amorphous SiO₂/largely crystalline HfO₂ with an oxide layer of 50% Eu and 50% Nb", "family": "dipole layers between amorphous silica and largely crystalline hafnia", "design": {"dopant": "Eu", "codopant": "Nb", "share": 50}, "added_cations_1e14_per_cm2": {"Eu": 3.63, "Nb": 3.63}, "method": "Learned potentials made this structure. NEP89 quenched the two films, and PET-MAD relaxed them, and then, with every mass set to 25 u, melted the middle of the stack at 5000 K, held it at 3200 K for 4.5 ps, cooled it to 1400 K in 9 ps and then to 100 K, and relaxed it. r²SCAN in VASP at 420 eV (PAW, Γ point, dipole correction) then relaxed it for up to 12 steps, towards 0.12 eV/Å. Atoms tagged 0 stayed where the potentials put them, and those tagged 2 moved as one body. A threshold shift is the vacuum step of a blank, which is the same stack with a layer of HfO₂, less this stack's. The learned potential is poor for open 4f shells, so it melted Y in place of Eu, and only the DFT relaxation tells the two apart. There Eu is trivalent, with its 4f electrons held in the core, so their levels are left out of the gap. Our DFT code has no PAW file of Eu, Gd or Yb with 4f in the core, so VASP calculated these cells. The undoped ones are our DFT code's.", "check_against_measurements": "This method missed its check: for six elements, differences between mean shifts were 0.32 V off, where 0.25 was allowed and predicting no change gives 0.44. That supports a large change's direction, and not its size. The other quantities are unchecked. No measured shift was compared for Eu. No measured shift was compared for Nb.", "limits": "There is no silicon channel, gate metal or fixed charge, and the layer was put at the interface by hand. The potentials have no explicit long-range electrostatics. PET-MAD's energies favour large dipoles more than r²SCAN's do, so it probably exaggerates differences between layers. The slab's free faces can set its gap. The melt's height is fixed by an assumed volume for each oxide, which the added thickness mostly repeats.", "note": "This is one small glass. Its step scatters from glass to glass by 0.6 to 1.2 V, depending on the layer, so only the mean of many is a prediction. A state's shares are of its weight inside VASP's PAW spheres, and another division would give other shares.", "zero_of_the_shifts": "The blank only adds HfO₂ to HfO₂, which should shift nothing, yet its vacuum step lies 0.26 ± 0.05 V from that of the stack with no layer, for an unknown cause. So the zero of these shifts is unsure by about that much, and those from the blank were mostly more negative than the measured ones. This layer's mean shift is negative from the blank and positive from the stack with no layer, so the calculation doesn't show which way it moves a threshold.", "threshold_shift_of_all_cells_V": {"mean": -0.213, "standard_error": 0.067, "cells": 127, "mean_from_the_stack_with_no_layer": 0.052}, "r2SCAN": {"vacuum_step_hafnia_less_silica_eV": -0.513, "slab_gap_eV": 3.027, "highest_filled_state_shares": {"Si": 0.01, "O": 0.91, "Hf": 0.0, "Nb": 0.0, "Eu": 0.08}, "lowest_empty_state_shares": {"Si": 0.0, "O": 0.14, "Hf": 0.08, "Nb": 0.78, "Eu": 0.0}, "threshold_shift_V": 0.117, "largest_force_left_eV_per_angstrom": 3.656, "dopants": {"Eu": {"effective_coordination_number": 5.35, "oxygen_bond_angstrom": 2.326, "share_of_its_oxygens_on_Si": 0.58, "share_of_its_oxygens_on_Hf": 0.58}, "Nb": {"effective_coordination_number": 5.47, "oxygen_bond_angstrom": 1.989, "share_of_its_oxygens_on_Si": 0.26, "share_of_its_oxygens_on_Hf": 0.78}}, "Si_O_Si_bridges": 41, "oxygens_on_one_Si": 15, "O_O_bonds": 0}, "structure_from_the_learned_potentials": {"cell_angstrom": [10.5, 10.5, 31.0], "elements": "Si O O Si Si Si Si O O Si Si O Si O O O O O O Si O O Si O O O O Si O Si O Si O O O O O O Si O O O Si O Si O Si Si O Si O Si Si O O Si O O O O O O O Si O Si O O O O O O O O O O Hf O O O O O O Hf Hf O Hf Hf Hf Hf O Hf O O Hf Hf Hf O O O O O O Hf Hf O O O O O O O Hf O O Hf O O O O O Hf O Hf O O O O O O O Hf O Hf O Hf Hf O O O Hf O Hf Hf O O O O Nb Eu O Eu O Eu O O O Nb O Eu O O Nb O O O O Nb", "tags": "111001111100101010001101100110101000101010111000011100101001101101110101111211211211111112111211211121221121112122111221211122121221121121112211111111111111111111111111", "positions_angstrom": [[5.862, 2.7, 13.424], [4.14, 4.803, 10.856], [2.738, 6.044, 12.947], [3.596, 3.694, 6.828], [5.059, 10.08, 8.648], [3.299, 6.108, 11.424], [1.186, 4.395, 15.564], [6.17, 4.172, 12.805], [6.485, 2.513, 14.93], [2.747, 9.272, 16.04], [6.963, 6.134, 8.416], [6.933, 4.547, 8.706], [9.927, 9.403, 11.286], [4.485, 0.013, 5.438], [2.034, 6.164, 10.423], [4.47, 0.942, 7.952], [4.19, 2.032, 16.797], [0.477, 1.61, 8.095], [4.698, 9.013, 7.501], [1.615, 8.083, 7.287], [0.51, 4.737, 14.141], [10.172, 5.822, 9.551], [4.222, 6.594, 6.781], [9.902, 2.427, 13.018], [6.813, 7.194, 9.612], [10.227, 4.294, 7.438], [6.672, 10.283, 8.815], [4.698, 9.061, 11.403], [2.006, 1.142, 12.625], [5.058, 1.201, 6.435], [1.658, 2.831, 15.52], [3.952, 9.093, 6.037], [10.089, 10.346, 9.959], [4.401, 7.62, 5.501], [2.312, 8.982, 6.078], [0.42, 6.954, 7.215], [4.128, 7.53, 11.511], [8.428, 6.353, 7.713], [4.277, 3.399, 9.967], [5.656, 6.439, 7.524], [4.194, 10.323, 12.267], [4.059, 3.789, 8.376], [3.488, 1.327, 12.123], [3.475, 2.157, 10.688], [7.23, 3.282, 9.623], [4.502, 2.638, 5.984], [7.608, 0.792, 7.916], [0.862, 3.185, 7.912], [8.03, 2.126, 8.787], [7.284, 7.706, 11.058], [9.502, 10.416, 17.294], [0.893, 5.036, 10.254], [9.959, 5.845, 7.954], [2.048, 3.235, 6.812], [8.756, 8.306, 11.006], [10.395, 0.1, 8.349], [7.146, 6.377, 11.978], [1.39, 3.783, 9.339], [3.802, 5.15, 6.18], [4.315, 9.573, 9.933], [10.016, 6.95, 15.702], [8.996, 0.065, 7.487], [8.738, 4.803, 13.185], [10.132, 3.999, 12.974], [0.916, 9.347, 8.088], [7.495, 4.816, 12.167], [5.782, 2.778, 10.099], [6.29, 8.848, 11.65], [6.688, 1.162, 6.6], [0.411, 4.475, 11.659], [2.917, 7.122, 7.696], [9.342, 10.399, 12.49], [3.442, 10.397, 21.453], [1.435, 3.519, 20.955], [1.109, 8.269, 21.051], [6.788, 0.242, 25.562], [7.923, 0.912, 16.592], [8.098, 0.912, 18.99], [8.718, 6.019, 23.922], [9.004, 9.889, 20.763], [6.162, 7.076, 19.281], [9.982, 3.978, 23.181], [1.866, 8.216, 16.947], [7.634, 2.979, 19.455], [10.199, 7.372, 19.879], [10.217, 5.509, 20.716], [2.469, 9.48, 20.043], [5.223, 6.876, 21.059], [0.174, 2.36, 22.123], [5.316, 5.819, 24.431], [9.206, 7.52, 21.751], [5.639, 2.321, 22.627], [0.448, 1.981, 18.419], [3.629, 9.41, 24.39], [10.406, 8.675, 16.751], [10.374, 5.902, 22.684], [7.655, 7.597, 23.216], [4.14, 2.663, 21.284], [0.188, 9.315, 14.868], [2.439, 3.793, 18.41], [6.7, 4.82, 25.406], [3.608, 8.002, 19.167], [0.42, 7.52, 23.686], [5.548, 9.861, 24.371], [4.526, 3.753, 19.581], [6.579, 8.454, 21.639], [7.462, 2.685, 23.472], [6.239, 6.085, 22.616], [6.323, 4.308, 20.17], [3.762, 7.646, 22.156], [2.04, 2.482, 23.306], [3.019, 0.605, 18.703], [2.792, 0.554, 23.134], [6.114, 7.89, 24.542], [8.915, 4.484, 18.688], [9.089, 5.76, 17.059], [3.789, 5.316, 20.63], [6.434, 0.274, 22.754], [4.674, 4.106, 23.408], [7.329, 5.364, 16.224], [3.562, 6.55, 24.934], [2.928, 4.082, 22.311], [9.107, 7.534, 18.113], [6.973, 10.313, 20.778], [8.597, 9.276, 23.833], [9.941, 0.81, 23.277], [6.393, 10.196, 17.228], [8.953, 2.406, 25.511], [0.856, 6.14, 18.688], [1.889, 5.645, 22.899], [4.509, 1.296, 23.958], [0.405, 4.101, 19.264], [4.899, 4.533, 14.988], [8.23, 0.935, 24.392], [5.599, 2.081, 18.986], [10.26, 9.305, 22.543], [8.354, 4.062, 24.607], [4.114, 9.61, 16.816], [9.515, 2.595, 20.432], [6.91, 1.836, 21.061], [2.512, 7.678, 23.689], [1.507, 9.609, 23.438], [2.21, 2.001, 17.309], [5.372, 8.286, 18.018], [0.112, 4.419, 16.785], [4.606, 7.043, 16.679], [0.628, 8.595, 11.972], [0.784, 0.561, 20.932], [8.297, 1.001, 13.571], [2.9, 6.146, 17.878], [6.875, 1.705, 12.571], [4.066, 6.456, 14.632], [2.892, 8.469, 14.622], [0.808, 0.94, 14.286], [2.326, 5.541, 15.778], [8.012, 3.916, 10.904], [7.478, 10.401, 14.778], [9.989, 0.516, 19.332], [4.351, 2.251, 13.172], [0.918, 7.519, 13.795], [7.336, 2.748, 17.313], [0.53, 9.378, 18.89], [4.88, 0.713, 17.962], [5.444, 9.91, 19.498], [4.923, 4.568, 17.743], [2.003, 0.252, 16.076], [9.244, 1.585, 15.187], [6.028, 4.019, 16.313]]}, "structure_after_r2SCAN": {"cell_angstrom": [10.5, 10.5, 31.0], "elements": "Si O O Si Si Si Si O O Si Si O Si O O O O O O Si O O Si O O O O Si O Si O Si O O O O O O Si O O O Si O Si O Si Si O Si O Si Si O O Si O O O O O O O Si O Si O O O O O O O O O O Hf O O O O O O Hf Hf O Hf Hf Hf Hf O Hf O O Hf Hf Hf O O O O O O Hf Hf O O O O O O O Hf O O Hf O O O O O Hf O Hf O O O O O O O Hf O Hf O Hf Hf O O O Hf O Hf Hf O O O O Nb Eu O Eu O Eu O O O Nb O Eu O O Nb O O O O Nb", "tags": "111001111100101010001101100110101000101010111000011100101001101101110101111211211211111112111211211121221121112122111221211122121221121121112211111111111111111111111111", "positions_angstrom": [[5.886, 2.901, 13.728], [4.273, 4.837, 10.768], [2.937, 5.803, 12.926], [3.596, 3.694, 6.828], [5.059, 10.08, 8.648], [3.394, 6.07, 11.392], [1.466, 3.902, 15.592], [6.293, 4.342, 12.954], [6.976, 2.339, 14.952], [3.03, 8.79, 16.079], [6.963, 6.134, 8.416], [6.933, 4.547, 8.706], [9.977, 9.417, 11.323], [4.485, 0.013, 5.438], [2.051, 6.129, 10.493], [4.47, 0.942, 7.952], [4.51, 1.514, 16.866], [0.477, 1.61, 8.095], [4.698, 9.013, 7.501], [1.615, 8.083, 7.287], [0.746, 4.344, 14.206], [10.195, 5.808, 9.559], [4.222, 6.594, 6.781], [9.867, 2.326, 13.096], [6.813, 7.148, 9.651], [10.227, 4.294, 7.438], [6.672, 10.283, 8.815], [4.707, 9.066, 11.424], [2.067, 1.223, 12.68], [5.058, 1.201, 6.435], [1.919, 2.334, 15.598], [3.952, 9.093, 6.037], [10.149, 10.361, 9.981], [4.401, 7.62, 5.501], [2.312, 8.982, 6.078], [0.42, 6.954, 7.215], [4.104, 7.544, 11.518], [8.428, 6.353, 7.713], [4.33, 3.388, 9.955], [5.656, 6.439, 7.524], [4.216, 10.338, 12.29], [4.059, 3.789, 8.376], [3.565, 1.384, 12.196], [3.52, 2.202, 10.744], [7.257, 3.292, 9.639], [4.502, 2.638, 5.984], [7.608, 0.792, 7.916], [0.862, 3.185, 7.912], [8.03, 2.126, 8.787], [7.345, 7.728, 11.055], [9.793, 9.869, 17.39], [0.904, 5.011, 10.28], [9.959, 5.845, 7.954], [2.048, 3.235, 6.812], [8.802, 8.357, 10.922], [10.395, 0.1, 8.349], [7.358, 6.432, 12.03], [1.39, 3.783, 9.339], [3.802, 5.15, 6.18], [4.335, 9.572, 9.944], [10.301, 6.45, 15.857], [8.996, 0.065, 7.487], [8.917, 4.796, 13.224], [10.238, 3.857, 13.02], [0.916, 9.347, 8.088], [7.645, 4.856, 12.22], [5.82, 2.748, 10.086], [6.306, 8.833, 11.634], [6.688, 1.162, 6.6], [0.466, 4.427, 11.699], [2.917, 7.122, 7.696], [9.369, 10.355, 12.545], [3.79, 9.826, 21.556], [1.76, 2.976, 21.076], [1.452, 7.755, 21.144], [7.126, -0.316, 25.657], [8.258, 0.382, 16.638], [8.401, 0.414, 19.068], [9.056, 5.461, 24.017], [9.323, 9.378, 20.889], [6.389, 6.527, 19.353], [10.32, 3.42, 23.276], [2.171, 7.718, 16.996], [7.946, 2.428, 19.599], [10.542, 6.838, 20.015], [10.542, 4.962, 20.833], [2.781, 8.995, 20.124], [5.57, 6.313, 21.172], [0.516, 1.805, 22.236], [5.654, 5.261, 24.527], [9.556, 6.977, 21.871], [5.97, 1.771, 22.737], [0.776, 1.454, 18.493], [3.967, 8.852, 24.485], [10.722, 8.15, 16.87], [10.712, 5.337, 22.796], [7.993, 7.039, 23.311], [4.468, 2.115, 21.396], [0.398, 8.835, 15.002], [2.749, 3.231, 18.537], [7.038, 4.262, 25.501], [3.888, 7.531, 19.206], [0.758, 6.962, 23.781], [5.886, 9.303, 24.467], [4.832, 3.199, 19.704], [6.928, 7.888, 21.728], [7.8, 2.127, 23.567], [6.589, 5.526, 22.718], [6.639, 3.774, 20.256], [4.12, 7.063, 22.272], [2.378, 1.924, 23.402], [3.325, 0.07, 18.766], [3.13, -0.004, 23.23], [6.452, 7.331, 24.637], [9.249, 3.867, 18.778], [9.446, 5.263, 17.233], [4.129, 4.757, 20.782], [6.772, -0.284, 22.85], [5.012, 3.548, 23.504], [7.629, 4.976, 16.445], [3.9, 5.992, 25.029], [3.262, 3.527, 22.426], [9.44, 7.015, 18.29], [7.293, 9.757, 20.892], [8.935, 8.718, 23.928], [10.279, 0.252, 23.372], [6.734, 9.621, 17.301], [9.291, 1.848, 25.606], [1.118, 5.576, 18.782], [2.227, 5.087, 22.994], [4.847, 0.738, 24.053], [0.731, 3.537, 19.393], [5.253, 3.774, 14.966], [8.568, 0.376, 24.488], [5.907, 1.573, 19.093], [10.601, 8.748, 22.671], [8.692, 3.503, 24.702], [4.411, 9.087, 16.869], [9.842, 2.03, 20.558], [7.223, 1.283, 21.167], [2.85, 7.119, 23.785], [1.845, 9.051, 23.533], [2.531, 1.49, 17.353], [5.653, 7.746, 18.07], [0.433, 3.941, 16.846], [4.96, 6.512, 16.678], [0.676, 8.6, 12.04], [1.154, 0.034, 21.02], [8.294, 1.031, 13.643], [3.198, 5.614, 17.918], [6.865, 1.867, 12.702], [4.419, 5.864, 14.588], [3.146, 7.992, 14.659], [0.921, 0.491, 14.299], [2.695, 4.959, 15.787], [8.036, 3.936, 10.926], [7.613, 10.21, 14.823], [10.307, -0.01, 19.422], [4.446, 2.292, 13.231], [1.09, 7.19, 13.726], [7.564, 2.202, 17.379], [0.868, 8.841, 18.979], [5.212, 0.167, 18.035], [5.806, 9.372, 19.583], [5.152, 4.075, 17.858], [2.28, -0.229, 16.12], [9.49, 1.238, 15.308], [6.415, 3.557, 16.531]]}, "run_times": ["melt and quench of 2 cells with the learned potential PET-MAD, 64 runs (168 atoms): 2,501 to 6,194 s each on 4 vCPUs (AMD EPYC, Intel Xeon).", "r²SCAN relaxation in VASP, 128 runs (168 atoms): 1,434 to 18,487 s each on 16 vCPUs (AMD EPYC, Intel Xeon).", "HSE06 single point in VASP, 4 runs (168 atoms): 1,682 to 2,807 s each on 16 vCPUs (AMD EPYC, Intel Xeon)."]}